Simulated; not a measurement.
{"formula": "ScNi5Al7", "space_group": "Imm2", "property": "orbital make-up of the electronic states", "method": {"name": "r²SCAN, with Löwdin's projections of the states", "program": "our DFT code", "known_error": "In our tests on 61 crystals, our DFT code and VASP agreed within 0.05 eV on a centre and 1 point on a share nine times in ten, but another choice of orbitals often changes a share by 10 to 60% of itself, and typically moves a centre by 0.1 eV, or by 0.3 for an early metal's d and 0.7 for a metal's p."}, "notes": ["Our DFT code projects the states on free atoms' orbitals, made orthogonal by Löwdin's method, and our own script averages over energy, so counts and shares are approximate.", "A shell's centre is the mean energy of the middle 80% of its filled states, over all its element's atoms, and its marks are the means around their 10% and 90% points. Its count includes its share of the bonds, so a formally empty shell has one too.", "Energies are from the Fermi level, and states are counted down to −12 eV, or −17 for Sc 3d and Al 3p. A shell may have gaps between its marks, so its centre is a mean and needn't be a level. Weight in a distant band can pull a mark far out, and the centre too.", "Densities of states are of both spins, and are converged to about 5%, except beside narrow peaks and in dips. Those at the Fermi level are averaged over about 0.1 eV, so beside a steep edge they take in its tail.", "The rest of the states lies in shells that aren't named, such as most elements' outer s, or in no orbital, as between the atoms. Most metals' empty p shells aren't projected on, so their neighbours' counts and shares take in part of that weight.", "The d shell of Sc is wide enough to take in part of the neighbours' states, so its weight in the filled states and at the Fermi level can be too high."], "structure": {"cell": {"a": 4.908, "b": 8.495, "c": 8.335}, "sites": [["Sc", "2a", 0, 0, 0], ["Ni", "2b", 0, 0.5, 0.2725], ["Ni", "8e", 0.2483, 0.2594, 0.7484], ["Al", "2a", 0, 0, 0.3465], ["Al", "2a", 0, 0, 0.667], ["Al", "2b", 0, 0.5, 0.7254], ["Al", "4d", 0, 0.2972, 0.4888], ["Al", "4d", 0, 0.3425, 0.0147]], "relaxed_in": "r²SCAN", "starting_structure": "a calculated one from the Alexandria database"}, "values": {"filled_shells": {"Sc 3d": {"electrons_per_atom": 2.0, "centre_eV": -2.09, "lower_mark_eV": -5.5, "upper_mark_eV": -0.3}, "Ni 3d": {"electrons_per_atom": 8.9, "centre_eV": -2.26, "lower_mark_eV": -3.9, "upper_mark_eV": -1.0}, "Al 3p": {"electrons_per_atom": 2.4, "centre_eV": -3.96, "lower_mark_eV": -8.1, "upper_mark_eV": -0.8}}, "states_at_the_fermi_level_per_eV_per_atom": 0.35, "mean_states_per_eV_per_atom_in_ranges_from_the_fermi_level": {"−1.5 to 0 eV": 0.83, "−0.3 to 0 eV": 0.45, "0 to 0.3 eV": 0.35, "0 to 1.5 eV": 0.35}, "shares_at_the_fermi_level_percent": {"Ni 3d": 44, "Al 3p": 33, "Sc 3d": 14, "the rest": 9}, "states_at_the_fermi_level_per_eV_per_atom_of_its_element": {"Sc 3d": 0.64, "Ni 3d": 0.4, "Al 3p": 0.22}}, "ground_state": {"method": "r²SCAN", "program": "our DFT code", "energy_above_hull_meV_per_atom": 60, "magnetic_order": "none"}, "notes_on_the_results": {"notes": ["Within 1.5 eV of the Fermi level the density of states, per eV and atom and averaged over about 0.1 eV, is highest (1.75) at −1.35 eV. Within 1.5 eV of the Fermi level it is lowest (0.28) at +1.25 eV."]}, "run_times": {"this_property": ["Our DFT code, r²SCAN single point with density of states (13 atoms, 9×9×9 k-mesh, 16×16×16 k-mesh for the density of states): 1.7 min on 16 vCPUs (AMD EPYC)."]}}